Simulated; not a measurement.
{"formula": "MoMnCo2", "space_group": "P4/mmm", "property": "Bader charges", "method": {"name": "r²SCAN, with Bader's analysis of the density", "program": "our DFT code", "known_error": "In our tests on over 100 crystals, our DFT code's and VASP's mean charges of an element differed by 0.01 e in the median, and by about 0.3 e at most, in perchlorates, where our DFT code's match a calculation with all the electrons."}, "notes": ["A Bader charge is not an oxidation state: in a salt it's usually smaller, and in an alloy it also counts how the atoms share the space.", "Our own script averages the atoms' charges, and gives any maximum of the density on a bond between two like atoms of a non-metal or metalloid to those atoms.", "Electrons between the atoms, as in an electride, count as an atom's unless the density has a maximum there.", "The remaining notes are on the crystal's structure and ground state.", "r²SCAN puts the magnetic metals Cr, Fe and Co too low in energy beside many of their compounds, so one that has been made can seem unstable, most of all where that element is among its competing phases.", "r²SCAN can give a metal moments that are too large, or that the real one lacks, and can choose the wrong order."], "caution": "The crystal's structure or ground state is in some doubt; see the notes after the results.", "values": {"mean_charges_e": {"Mo": 0.36, "Mn": 0.52, "Co": -0.44}, "mean_basin_volumes_Å3": {"Mo": 14.6, "Mn": 11.1, "Co": 12.7}}, "structure": {"cell": {"a": 4.21, "c": 2.881}, "sites": [["Mo", "1a", 0, 0, 0], ["Mn", "1c", 0.5, 0.5, 0], ["Co", "2e", 0, 0.5, 0.5]], "relaxed_in": "r²SCAN", "starting_structure": "a calculated one from the Alexandria database"}, "ground_state": {"method": "r²SCAN", "program": "our DFT code", "energy_above_hull_meV_per_atom": 116, "magnetic_order": "ferromagnetic"}, "notes_on_the_results": {"notes": ["The remaining notes are on the crystal's structure and ground state.", "The crystal's relaxation moved far from the starting structure."]}, "run_times": {"this_property": ["Our DFT code, r²SCAN single point with Bader charges (4 atoms, 3,872 k-points, spin-polarised): 63 s on 4 vCPUs (AMD EPYC)."]}}